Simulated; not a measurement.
{"formula": "OsS2", "space_group": "Pa-3", "property": "elastic stiffness", "method": {"name": "r²SCAN, from the stresses under strains of about 1% with the atoms relaxed, at 0 K", "program": "dft", "known_error": "In our tests of r²SCAN on semiconductors and insulators without moments, the bulk modulus was typically 6% from the measured one (167 crystals), and the shear modulus 4%, mostly too high (57)."}, "notes": ["The constants are the independent ones, in Voigt's notation.", "The first three moduli are a polycrystal's, as Hill's means of Reuss's and Voigt's bounds, and they give the sound speeds and the Debye temperature. The hydrostatic bulk modulus is a single crystal's, in the limit of zero pressure. The minimum conductivity is Cahill's estimate of what vibrations alone would carry in the same solid fully disordered, at high temperature, and isn't the crystal's.", "An elastically stable crystal can still have unstable vibrations.", "The values leave out spin–orbit coupling.", "The remaining notes are on the crystal's structure and ground state.", "The ground state's two gaps alone don't show whether spin–orbit coupling has inverted the bands."], "caution": "The crystal's structure or ground state is in some doubt; see the notes after the results.", "structure": {"cell": {"a": 5.639}, "sites": [["Os", "4a", 0, 0, 0], ["S", "8c", 0.385, 0.385, 0.385]], "relaxed_in": "r²SCAN", "starting_structure": "a measured one from the Crystallography Open Database"}, "values": {"bulk_modulus_GPa": 208, "shear_modulus_GPa": 152, "young_modulus_GPa": 366, "poisson_ratio": 0.21, "elastically_stable": true, "elastic_constants_GPa": {"C11": 490, "C12": 67.7, "C44": 121}, "density_g_per_cm3": 9.42, "hydrostatic_bulk_modulus_GPa": 208, "bulk_modulus_bounds_GPa": [208, 208], "shear_modulus_bounds_GPa": [146, 157], "universal_anisotropy_index": 0.38, "bulk_over_shear_modulus": 1.37, "young_moduli_along_x_y_z_GPa": [473, 473, 473], "linear_compressibilities_along_x_y_z_per_TPa": [1.6, 1.6, 1.6], "longitudinal_sound_speed_km_per_s": 6.6, "transverse_sound_speed_km_per_s": 4.01, "mean_sound_speed_km_per_s": 4.43, "debye_temperature_K": 536, "minimum_lattice_thermal_conductivity_W_per_m_K": 1.3}, "measured": ["Measured: density 9.59 g/cm³ (erlichmanite (pyrite type), calculated from X-ray cell).", "Measured: density 9.47 g/cm³ (cubic)."], "ground_state": {"method": "r²SCAN", "program": "dft", "energy_above_hull_meV_per_atom": 0, "magnetic_order": "none"}, "notes_on_the_results": {"notes": ["The remaining notes are on the crystal's structure and ground state.", "Learned potentials relaxed some other structures of this formula and put them higher, and DFT didn't calculate them, so one may still be lower.", "In r²SCAN, a gap as narrow as this crystal's is often half the real one, or less."]}, "run_times": {"this_property": ["r²SCAN relaxation in a fixed cell for the elastic constants, 2 runs (12 atoms, 12×12×12 k-mesh, 4 steps): 1.8 to 2.0 min each on 16 vCPUs (AMD EPYC)."]}}